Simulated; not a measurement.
{"formula": "Sr2ZnSnSe5", "space_group": "Cmc2_1", "property": "electric field gradients and quadrupole couplings", "method": {"name": "r²SCAN+rVV10", "program": "dft", "known_error": "In our tests on 74 crystals, 83 quadrupole couplings of various elements lay typically 10% from the measured ones, and within 25% four times in five, though small ones can be far off."}, "notes": ["The gradients are for atoms at rest. Vzz is the tensor's principal value of largest size. A coupling is the size of eQVzz/h, for the isotope's tabulated quadrupole moment Q (Stone, IAEA, INDC(NDS)-0833, 2021). A site's number counts its element's sites in the structure's order.", "Spin–orbit coupling is left out, which can move the gradients at and beside Sn. In our tests it moved some heavy elements' by next to nothing, and Bi's in Bi₂Se₃ by over half."], "caution": "Some of these results are doubtful; see the notes after them.", "structure": {"cell": {"a": 4.078, "b": 18.066, "c": 12.714}, "sites": [["Sr", "4a", 0, 0.1036, 0], ["Sr", "4a", 0, 0.125, 0.3714], ["Zn", "4a", 0, 0.4392, 0.2437], ["Sn", "4a", 0, 0.2156, 0.6572], ["Se", "4a", 0, 0.0648, 0.6367], ["Se", "4a", 0, 0.2767, 1.0108], ["Se", "4a", 0, 0.3005, 0.3049], ["Se", "4a", 0, 0.3604, 0.6804], ["Se", "4a", 0, 0.4977, 0.9066]], "relaxed_in": "r²SCAN+rVV10", "starting_structure": "a calculated one from the Alexandria database"}, "values": {"sites": {"Sr1": {"Vzz_1e21_V_per_m2": 6.48, "asymmetry": 0.84, "isotope": "87Sr", "quadrupole_coupling_size_MHz": 47.8, "highest_NQR_line_MHz": 7.5}, "Sr2": {"Vzz_1e21_V_per_m2": 3.61, "asymmetry": 0.01, "isotope": "87Sr", "quadrupole_coupling_size_MHz": 26.7, "highest_NQR_line_MHz": 4.44}, "Zn": {"Vzz_1e21_V_per_m2": 6.68, "asymmetry": 0.51, "Vzz_axis": "towards a neighbouring Se", "isotope": "67Zn", "quadrupole_coupling_size_MHz": 19.7, "highest_NQR_line_MHz": 5.65}, "Sn": {"Vzz_1e21_V_per_m2": -6.72, "asymmetry": 0.27}, "Se1": {"Vzz_1e21_V_per_m2": -14.7, "asymmetry": 0.98}, "Se2": {"Vzz_1e21_V_per_m2": -23.4, "asymmetry": 0.5}, "Se3": {"Vzz_1e21_V_per_m2": -15.3, "asymmetry": 0.84}, "Se4": {"Vzz_1e21_V_per_m2": 29.3, "asymmetry": 0.2}, "Se5": {"Vzz_1e21_V_per_m2": 13.8, "asymmetry": 0.35}}}, "ground_state": {"method": "r²SCAN+rVV10", "program": "dft", "energy_above_hull_meV_per_atom": 37, "magnetic_order": "none"}, "notes_on_the_results": {"notes": ["Where the asymmetry is near 1, Vzz's sign and axis say little.", "The remaining notes are on the crystal's structure and ground state.", "In r²SCAN+rVV10, a gap as narrow as this crystal's is often half the real one, or less."]}, "run_times": {"this_property": ["r²SCAN+rVV10 single point with electric field gradients (18 atoms, 80 k-points): 25 s on 16 vCPUs (AMD EPYC)."]}}